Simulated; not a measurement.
{"formula": "CaV2(PO4)3", "space_group": "C2", "property": "orbital make-up of the electronic states", "method": {"name": "r²SCAN+U (U = 1 eV on V), with Löwdin's projections of the states", "program": "our DFT code", "known_error": "In our tests on eleven compounds of Cr to Ni, VASP's U, which acts on other orbitals than our DFT code's, gave the d states 1 to 9 points more of the valence edge, in one made the lowest empty state another band's, and moved the d states' centre up by up to 0.4 eV and the anion's p down by up to 0.6 in the five where those were compared, while another choice of orbitals often changes a share by 10 to 60% of itself."}, "notes": ["Our DFT code projects the states on free atoms' orbitals, made orthogonal by Löwdin's method, and our own script averages over energy, so counts and shares are approximate.", "A shell's centre is the mean energy of the middle 80% of its filled states, over all its element's atoms, and its marks are the means around their 10% and 90% points. Its count includes its share of the bonds, so a formally empty shell has one too.", "What a shell has below the lowest energy that is counted, as in the 2s bands of N, O and F, is left out, so its count can be short.", "Energies are from the valence-band top, and states are counted down to −12 eV. A shell may have gaps between its marks, so its centre is a mean and needn't be a level. Weight in a distant band can pull a mark far out, and the centre too.", "The U lowers the filled states of the shell that it acts on and raises the empty ones, so these figures depend on its size.", "The shares of the highest filled and the lowest empty state are means over any states that are degenerate with them. Those within 0.3 eV can differ, since a flatter band nearby can outweigh that state.", "The rest of the states lies in shells that aren't named, such as most elements' outer s, or in no orbital, as between the atoms. Most metals' empty p shells aren't projected on, so their neighbours' counts and shares take in part of that weight.", "The empty d shell of Ca is projected on for the shares, and not for the counts.", "The d shell of Ca is wide enough to take in part of the neighbours' states, so its weight in the filled states can be too high.", "The remaining notes are on the crystal's structure and ground state.", "In our tests on oxides, the gap in r²SCAN with a U missed measured ones by 0.5 eV on average, and was about as often too wide as too narrow.", "r²SCAN+U can choose the wrong magnetic order, or give one to a crystal that really has none.", "With a U, an order of the d orbitals can distort a crystal far more than it really does."], "caution": "The crystal's structure or ground state is in some doubt; see the notes after the results.", "structure": {"cell": {"a": 14.792, "b": 8.54, "c": 8.753, "beta": 124.6}, "sites": [["Ca", "4c", 0.249, 0, 0.2469], ["V", "4c", 0.1037, 0.0015, 0.8116], ["V", "4c", 0.1049, 0.5007, 0.3164], ["P", "2a", 0, 0.2118, 0], ["P", "2b", 0, 0.2881, 0.5], ["P", "4c", 0.1443, 0.6463, 0.9991], ["P", "4c", 0.1436, 0.8577, 0.5003], ["O", "4c", 0.0363, 0.9115, 0.3215], ["O", "4c", 0.0445, 0.5808, 0.8207], ["O", "4c", 0.0605, 0.1876, 0.6772], ["O", "4c", 0.0698, 0.3068, 0.1765], ["O", "4c", 0.0808, 0.1029, 0.9908], ["O", "4c", 0.0879, 0.3878, 0.5076], ["O", "4c", 0.1479, 0.619, 0.1728], ["O", "4c", 0.1502, 0.9043, 0.6757], ["O", "4c", 0.1531, 0.6793, 0.505], ["O", "4c", 0.1542, 0.8264, 0.9872], ["O", "4c", 0.2361, 0.9351, 0.4978], ["O", "4c", 0.2448, 0.5751, 0.011]], "relaxed_in": "r²SCAN+U (U = 1 eV on V)", "starting_structure": "a guess, made by putting other elements into another crystal's structure, and relaxing or resizing it with learned potentials"}, "values": {"filled_shells": {"V 3d": {"electrons_per_atom": 3.0, "centre_eV": -3.35, "lower_mark_eV": -7.9, "upper_mark_eV": -0.1}, "P 3p": {"electrons_per_atom": 1.0, "centre_eV": -6.73, "lower_mark_eV": -8.0, "upper_mark_eV": -3.9}, "O 2p": {"electrons_per_atom": 5.0, "centre_eV": -4.51, "lower_mark_eV": -8.0, "upper_mark_eV": -2.2}}, "shares_within_0.3_eV_of_the_valence_band_top_percent": {"V 3d": 74, "O 2p": 22, "P 3p": 1, "the rest": 2}, "shares_within_0.3_eV_of_the_conduction_band_bottom_percent": {"V 3d": 75, "O 2p": 21, "P 3p": 1, "the rest": 3}, "shares_of_the_highest_filled_state_percent": {"V 3d": 72, "O 2p": 24, "P 3p": 1, "the rest": 2}, "shares_of_the_lowest_empty_state_percent": {"V 3d": 78, "O 2p": 17, "P 3p": 2, "the rest": 3}}, "ground_state": {"method": "r²SCAN+U", "program": "our DFT code", "energy_above_hull_meV_per_atom": 1, "magnetic_order": "antiferromagnetic"}, "notes_on_the_results": {"notes": ["The remaining notes are on the crystal's structure and ground state.", "The crystal's structure is within 0.1 Å of space group R32.", "The crystal's relaxation began in space group R-3c with 36 atoms in the primitive cell, and didn't keep that symmetry.", "The electrons with a U may settle in several states, and this is the lowest that a search found in this cell."]}, "run_times": {"this_property": ["Our DFT code, r²SCAN+U single point with density of states, 2 runs (72 atoms, 48 k-points, 256-point k-mesh for the density of states, spin-polarised): 14 to 19 min each on 16 vCPUs (AMD EPYC).", "Of these, the runs added for the analysis of the shells (methods run: r²SCAN+U) used 3.9 vCPU-hours.", "Of these, the runs added for the analysis of the band edges (methods run: r²SCAN+U) used 5.1 vCPU-hours.", "A calculation may also rest on runs that weren't added for it."]}}